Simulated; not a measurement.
{"material": "amorphous La₇₆Sc₂₄ oxide", "nominal_atomic_percent": {"La": 30.4, "O": 60.0, "Sc": 9.6}, "how_its_cells_were_made": "The learned potential PET-MAD-S 1.6 cooled 6 melts of about 100 atoms (starting temperature 3800 to 4300 K) at 88 to 250 K/ps, with its pressure corrected to DFT's, to 45% of their starting temperature, and then to 300 K in a few ps. VASP, in r²SCAN+rVV10 without spin, then relaxed each glass's atoms and volume at 0 K. Springs kept the hot anions from pairing. So fast a quench leaves more disorder than a real glass has, and the composition may really crystallise or unmix.", "cells": 6, "density": {"method": "The volume that VASP's r²SCAN+rVV10 gave after the learned potential's quench.", "known_error": "It was 4% from the measured density (root mean square) in 45 oxide glasses and dense films.", "g_per_cm3": 5.86}, "thermal_conductivity": {"method": "Calculated by the harmonic theory of Allen and Feldman, in r²SCAN+rVV10 without spin, by our plane-wave PAW DFT code. That relaxed each cell's atoms again at its volume, to 0.003 eV/Å, and found its force constants by perturbation theory, at 500 eV and Γ. They were interpolated to 4×4×4 wavevectors, with the long-ranged forces of the Born charges. A mode's diffusivity sums its couplings to the others by the heat flux, and we gave that sum's delta function a Gaussian's standard deviation of 0.85 to 0.88 meV, which is four spacings of the lower half of the modes. The modes have Bose–Einstein statistics, and the structure is frozen at every temperature. Anharmonicity, the long free paths of sound waves, any electrons' heat and a film's interfaces are left out.", "known_error": "It usually reads low, and it failed its check on films. For about 55 bulk oxide glasses at room temperature, it gave a median 0.8 of the measured value, and 0.65 to 1.1 for eight in ten. About a quarter of those were measured as diffusivities, which we multiplied by our own heat capacities. For 19 oxide and nitride films the median was 0.8 too, but that range was 0.5 to 1.6, and it predicted the changes between one laboratory's films no better than assuming none. In–Zn and In–Ga–Zn oxides read 0.45 to 0.75, and no oxide of Hf or Zr could be checked. Other temperatures are nearly unchecked, and the cold values can be much lower still, as Si₃N₄'s was at 100 K.", "numerical_tests": "In tests on three to fourteen oxide cells each, other k-points, a higher cutoff or HSE06 moved the value at 300 K by under 2%. Twice the atoms moved Al₂O₃'s by 2%, and SiO₂'s by −1 ± 8%. VASP's force constants, with our own sum, agreed within 3% in two cells.", "cautions": ["Some of these results are doubtful; see the notes after them."], "at_300_k_w_per_m_k": 0.784, "its_standard_error_over_the_cells": 0.02, "by_cell_at_300_k_w_per_m_k": {"1": 0.707, "2": 0.751, "3": 0.817, "4": 0.825, "5": 0.784, "6": 0.822}, "thermal_diffusivity_at_300_k_mm2_per_s": 0.358, "by_temperature_w_per_m_k": {"100 K": 0.444, "150 K": 0.59, "200 K": 0.684, "250 K": 0.744, "300 K": 0.784, "400 K": 0.831, "500 K": 0.855, "600 K": 0.869}, "notes_on_the_results": {"cautions": ["In cell 4, the Bragg reflections are near or over our limit for a glass, so there may be some crystalline order.", "In cells 3, 4, 5 and 6, some interpolated modes away from Γ are imaginary, and are left out."]}}, "minimum_thermal_conductivity": {"method": "Cahill and Pohl's formula, for comparison, with the speeds of sound from Voigt's averages of VASP's r²SCAN+rVV10 elastic constants. For those a learned potential proposed how the ions follow a strain.", "known_error": "For about 75 oxides and nitrides, the value at 300 K was a median 1.0 times the measured one, and 0.7 to 1.6 for eight in ten. Such cells' Young's moduli average about a fifth under the measured ones, so the speeds are probably a tenth low.", "longitudinal_and_transverse_speeds_km_per_s": [4.67, 2.34], "at_300_k_w_per_m_k": 0.76, "at_high_temperature_w_per_m_k": 0.82}, "thermodynamics": {"method": "Our harmonic sums over the same r²SCAN+rVV10 modes of our DFT code, at constant volume.", "known_error": "They weren't checked against measurements. They leave out anharmonicity, expansion, the glass transition and the configurational entropy.", "heat_capacity_j_per_g_k": {"100 K": 0.183, "150 K": 0.262, "200 K": 0.315, "250 K": 0.35, "300 K": 0.374, "400 K": 0.401, "500 K": 0.416, "600 K": 0.424}, "vibrational_entropy_at_300_k_j_per_k_and_mole_of_atoms": 25.0, "zero_point_energy_mev_per_atom": 51.8}, "vibrations": {"method": "Our sums over the same harmonic r²SCAN+rVV10 modes and Allen–Feldman diffusivities of our DFT code, with the cells pooled. A participation ratio is 1 where all atoms share a mode's energy equally.", "known_error": "They weren't checked against measurements. In four cells of various glasses, VASP's wavenumbers agreed within about 5 cm⁻¹ (root mean square). So small a cell describes the lowest band poorly, and overstates a localised mode's participation ratio.", "columns": ["per cent of the modes", "their mean diffusivity in mm²/s", "per cent of the conductivity at 300 K", "their mean participation ratio at Γ", "per cent of the infrared intensity at Γ, by the Born charges of every cell"], "by_wavenumber_per_cm": {"0 to 50": [2.9, 0.839, 8.2, 0.21, 0.3], "50 to 100": [11.0, 0.507, 18.4, 0.25, 1.6], "100 to 150": [12.1, 0.41, 16.0, 0.29, 4.3], "150 to 200": [10.6, 0.314, 10.4, 0.39, 12.7], "200 to 250": [10.2, 0.286, 8.8, 0.42, 16.4], "250 to 300": [11.1, 0.31, 9.9, 0.39, 19.5], "300 to 350": [10.7, 0.317, 9.3, 0.37, 15.7], "350 to 400": [9.1, 0.289, 6.7, 0.36, 12.2], "400 to 450": [6.1, 0.248, 3.6, 0.31, 6.6], "450 to 500": [4.4, 0.288, 2.7, 0.33, 4.6], "500 to 550": [4.9, 0.308, 3.0, 0.33, 2.8], "550 to 600": [3.7, 0.295, 2.0, 0.26, 1.9], "600 to 650": [2.4, 0.22, 0.9, 0.16, 1.2], "650 to 700": [0.7, 0.056, 0.1, 0.05, 0.4], "700 to 750": [0.1, 0.007, 0.0, 0.03, 0.0]}}, "dielectric_response": {"method": "Perturbation theory in r²SCAN+rVV10 by our DFT code, on a shifted 2×2×2 mesh, with the ions' part from the harmonic modes at Γ. One soft mode can dominate that part in a cell, so these are medians over every cell.", "known_error": "These weren't themselves checked against measurements. In 356 oxide cells both constants were a median 2% above those of a method in VASP, whose static constant erred by about 25% against measured oxides. That one was 1.6 to 1.8 times too high for five of nine films with much La or Zr, and only 0.4 to 0.6 of the four highest measured constants, those of Nb₂O₅, SrTa₂O₆, LaLuO₃ and a bismuth borate.", "electronic_dielectric_constant": 4.38, "static_dielectric_constant": 26.6, "mean_born_charges_e": {"La": 4.09, "O": -2.64, "Sc": 3.58}}, "notes_on_the_results": {"remarks": ["1 of the 6 melts showed Bragg peaks at first, and ended amorphous only when cooled again, faster."]}, "run_times": ["r²SCAN+rVV10 relaxation, perturbation theory with a field and Allen–Feldman sums in our DFT code, 6 runs (100 atoms): 470 to 751 s each on 16 vCPUs (AMD EPYC)."]}